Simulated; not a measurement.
{"formula": "Ca2Ni4Ga3Sn", "space_group": "P-4m2", "property": "Mössbauer parameters", "of": {"nucleus": "119Sn"}, "method": {"name": "r²SCAN", "program": "dft", "known_error": "In our tests its isomer shifts missed 27 measured ones by 0.12 mm/s on average, and its splittings were typically a quarter off, and too large for tin(II)."}, "notes": ["The parameters are for atoms at rest. Velocities are for the γ ray of 23.87 keV. The splitting has the sign of eQVzz, for the excited level's tabulated quadrupole moment Q of −132 mb (Stone, IAEA, INDC(NDS)-0833, 2021).", "The isomer shift is against CaSnO₃ or SnO₂, from the density at the nucleus by a straight line that is fitted to the measured shifts of 27 sites. How well it ranks similar crystals hasn't been tested.", "Spin–orbit coupling is left out, which can move the gradients at and beside Sn. In our tests it moved some heavy elements' by next to nothing, and Bi's in Bi₂Se₃ by over half."], "values": {"sites": {"Sn": {"isomer_shift_mm_per_s": 1.71, "quadrupole_splitting_mm_per_s": 0.77, "Vzz_1e21_V_per_m2": -9.33, "asymmetry": 0, "Vzz_axis": "along c"}}}, "structure": {"cell": {"a": 4.203, "c": 9.74}, "sites": [["Ca", "2g", 0, 0.5, 0.2356], ["Ni", "1a", 0, 0, 0], ["Ni", "1b", 0.5, 0.5, 0], ["Ni", "2g", 0, 0.5, 0.6413], ["Ga", "1c", 0.5, 0.5, 0.5], ["Ga", "2g", 0, 0.5, 0.8849], ["Sn", "1d", 0, 0, 0.5]], "relaxed_in": "r²SCAN", "starting_structure": "a calculated one from the Alexandria database"}, "ground_state": {"method": "r²SCAN", "program": "dft", "energy_above_hull_meV_per_atom": 87, "magnetic_order": "none"}, "notes_on_the_results": {"notes": ["By Löwdin's projections, Sn's valence shell holds 1.33 s and 2.91 p electrons, of which the p orbital along the axis of Vzz holds 1.10 electrons, and the two across it 0.90 each on average. These counts move charge from anions to cations, so they compare only between sites with like neighbours, and to about 0.03 electron. In our tests an imbalance of under 0.2 electron followed the gradient poorly. In a few test crystals an s electron was worth about +3.6 mm/s of shift, and a p electron −0.4."]}, "run_times": {"this_property": ["r²SCAN single point with electric field gradients, 2 runs (10 atoms): 22 s (1,152 k-points) and 32 s (2,352 k-points) on 16 vCPUs (AMD EPYC).", "r²SCAN single point (10 atoms, 576 k-points): 67 s on 4 vCPUs (Intel Xeon).", "Together these used 19 vCPU-minutes."]}}